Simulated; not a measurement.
{"formula": "PdPt2Se6", "space_group": "P-31m", "property": "one free layer's structure and bands, and the energy to peel it off the crystal", "method": {"name": "r²SCAN+rVV10, with HSE06 for the gap that is marked so", "program": "dft", "known_error": "In our tests its exfoliation energies lay within the wide scatter of measurements for three crystals and 35% under the one measurement for a fourth, the gaps of 11 monolayers were on average a fifth narrower than tunnelling spectra give on a substrate (which itself narrows them), and the ionisation energies of three dichalcogenides were within 0.15 eV of the usual values on a substrate, so that with the narrow gaps their affinities came out 0.4 to 0.6 eV too large, while wide-gap BN's ionisation energy was 1.5 eV too small. Those tests were all without HSE06."}, "notes": ["Energies are for each Å² that the layer has in the crystal.", "The layer's other figures leave out spin–orbit coupling.", "The shortest contact between the crystal's layers is Se–Se.", "The layer was relaxed with about 14 Å of vacuum between its images, keeping its symmetry, and wasn't tested for distortions or unstable vibrations. Its cell is converged to about 0.3% by its stress, with any steps made between relaxations in fixed cells.", "The space group and the ground state are the bulk crystal's, as are the sizes of the errors in the later notes, though their warnings about the method hold for the layer too."], "caution": "Some of these results are doubtful; see the notes after them.", "structure": {"free_layer": {"layer_group_in_its_standard_setting": "p-31m", "cell": {"a": 6.368, "b": 6.368, "gamma": 120.0}, "columns": ["element", "x", "y", "height_Å"], "atoms": [["Pd", 0.0, 0.0, 0.0], ["Pt", 0.3333, 0.6667, 0.0], ["Pt", 0.6667, 0.3333, 0.0], ["Se", 0.0, 0.3334, -1.329], ["Se", 0.3334, 0.0, -1.329], ["Se", 0.6666, 0.6666, -1.329], ["Se", 0.0, 0.6666, 1.329], ["Se", 0.3334, 0.3334, 1.329], ["Se", 0.6666, 0.0, 1.329]], "relaxed_in": "r²SCAN+rVV10"}, "bulk_crystal": {"cell": {"a": 6.487, "c": 5.045}, "sites": [["Pd", "1a", 0, 0, 0], ["Pt", "2c", "1/3", "2/3", 0], ["Se", "6k", 0.3357, 0, 0.2565]], "relaxed_in": "r²SCAN+rVV10", "starting_structure": "a calculated one from the Alexandria database"}}, "values": {"exfoliation_energy_meV_per_Å2": 24.5, "exfoliation_energy_meV_per_atom": 99, "layer_band_gap_eV": 1.23, "layer_gap_is_direct": false, "layer_least_direct_gap_eV": 1.36, "layer_valence_top_at": "Γ", "layer_conduction_bottom_at": "a point 0.7 of the way from Γ to K", "layer_band_gap_hse06_eV": 1.56, "layer_band_gap_with_spin_orbit_eV": 1.05, "layer_ionisation_energy_eV": 5.86, "layer_electron_affinity_eV": 4.63, "layer_magnetic_order": "none", "layer_thickness_between_outermost_nuclei_Å": 2.66, "layer_strain_when_freed_percent": -1.8, "layer_spacing_in_the_crystal_Å": 5.04, "shortest_contact_between_layers_Å": 3.25}, "ground_state": {"method": "r²SCAN+rVV10", "program": "dft", "energy_above_hull_meV_per_atom": 1, "magnetic_order": "none"}, "notes_on_the_results": {"notes": ["Where the edges lie is less sure than the gap, since other valleys may come close.", "In HSE06, by the DFT code, at the same positions and without spin–orbit coupling, the layer's gap is 1.56 eV, indirect by 0.20 eV. The crystal's gap in HSE06 is zero.", "In the DFT code's r²SCAN+rVV10, the layer's gap is 1.05 eV with spin–orbit coupling and 1.23 eV without."]}, "run_times": {"this_property": ["r²SCAN+rVV10 single point, 7 runs (9 atoms, 1,053 k-points): 15 to 39 s each on 16 vCPUs (AMD EPYC), summing to 2.8 min.", "r²SCAN+rVV10 single point, 3 runs (9 atoms, cell with vacuum): from 9 s (16 k-points) to 19 s (81 k-points) on 4 vCPUs (AMD EPYC), summing to 38 s.", "r²SCAN+rVV10 relaxation in a fixed cell, 3 runs (9 atoms, 81 k-points, cell with vacuum, 4 steps): 8 to 11 s each on 16 vCPUs (AMD EPYC), summing to 29 s.", "r²SCAN+rVV10 single point with band energies, 4 runs (9 atoms, 16 k-points, cell with vacuum): from 14 s (bands at 11 k-points) to 19 s (bands at 18 k-points) on 4 vCPUs (AMD EPYC), summing to 66 s.", "r²SCAN+rVV10 single point with band energies, 2 runs (9 atoms, 16 k-points, bands at 31 k-points, cell with vacuum): 9 to 10 s each on 16 vCPUs (AMD EPYC).", "HSE06 single point with band energies (9 atoms, 48 k-points, bands at 4 k-points): 40 s on 32 vCPUs (AMD EPYC).", "HSE06 single point with band energies (9 atoms, 96 k-points, bands at 9 k-points): 39 s on 16 vCPUs (AMD EPYC).", "HSE06 single point (9 atoms, 96 k-points): 24 s on 16 vCPUs (AMD EPYC).", "r²SCAN+rVV10+SOC single point with band energies, 2 runs (9 atoms, 12 k-points, cell with vacuum): 13 s (bands at 11 k-points) and 14 s (with a search for the band edges over many further k-points) on 16 vCPUs (AMD EPYC).", "Together these used 1.8 vCPU-hours."]}}